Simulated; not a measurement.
{"property": "core-level binding energies and their shifts (XPS)", "surface": "β-Si₃N₄(0001) with 6.0 NH₂ and 6.0 NH per nm²", "species": "SiF4 (silicon tetrafluoride), adsorbed whole. Its Si is bonded to 1 N of the surface. It accepts 1 hydrogen bond.", "structure_from": "r²SCAN+rVV10 in our DFT code relaxed it, after a search with a learned potential. It's the lowest structure found in which the adsorbate stays whole, and its reactions, which may lead lower, weren't searched for. In that functional it lies at -0.80 eV from the clean slab and the free adsorbate.", "series": ["Core levels after adsorption of the compounds SiX4 on β-Si₃N₄(0001) with 6.0 NH₂ and 6.0 NH per nm², changing the ligands", "Core levels after adsorption of the compounds MF4 on β-Si₃N₄(0001) with 6.0 NH₂ and 6.0 NH per nm², changing the central atom M", "Core levels after adsorption of SiF4 on NHx-ended nitrides, changing the nitride", "Core levels after adsorption of SiF4 on the metals, nitrides and oxides that meet in selective deposition, changing the surface", "Core levels after adsorption of SiF4 on β-Si₃N₄(0001), changing how the surface is ended"], "slab": "The slab was cut from the bulk crystal, with five atomic planes. Its lowest layers are held at the bulk's places, and their cut bonds are capped with H. Its top was annealed with the learned potential PET-MAD-S 1.6, and r²SCAN+rVV10 then chose among several forms. Here its cell has 46 Si, 69 N, 45 H and 4 F in all, on 1.50 nm², which makes 0.67 of the added species per nm². The crystal's own narrow channels run straight through the slab, to its held back.", "definition": "A binding energy is the energy that takes one electron out of that atom's core shell, with the other electrons relaxed and the nuclei held, as in the main line of an X-ray photoelectron spectrum (XPS). It counts from the clean face's vacuum level, with the substrate's own lines held where they are on the clean face, as spectra are aligned in practice. A measured spectrum counts from the sample's Fermi level, and so lies several eV lower, so it's the distances between the lines here, the substrate's included, that compare with one. A shift is this line less the other, so that a positive one is a higher binding energy. Its initial-state part is the change in the depth of the shell's Kohn–Sham level without a hole, and its final-state part is the rest, which is negative where the hole is better screened. Satellites, multiplets and vibrations are left out.", "method": "Plane-wave PAW DFT in VASP 6.6.1, in r²SCAN, HSE06 and PBEsol, all on that one structure, with a cutoff of 450 eV, real-space projectors, Gaussian smearing of 0.05 eV, the Γ point, and the Coulomb kernel cut off across the vacuum. The PAW files are Si_GW, N_GW, H and F. Each energy is the difference of two self-consistent total energies, with and without the hole (ΔSCF). The hole is spherical and has no spin, and the rest of the core is frozen. The runs have no spin. The electron leaves the slab. Our own classical correction turns the thin slab, with a hole in every cell, into a thick solid with one hole. It treats the hole as a charge in a layered dielectric (after Komsa and Pasquarello, Phys. Rev. Lett. 110, 095505, 2013), whose permittivity is the slab's own answer to a field in r²SCAN. With a hole the bands' fillings are held, with few or no empty bands, so VASP's warnings of too few bands and of their order are expected. The energy is minimised until a step gains under 3 meV, or for at most 16 steps (twice, if those still gain over 30), in PBEsol from the ground state's orbitals, and then in each other functional from the last one's. That aims at the state which grows out of the ground state, though where the hole pulls an empty level down, electrons can drift into it. Charges are Bader's, from critic2, and count the hole's own. They're only a rough guide to a shift, since a hole makes its atom's basin swell, and the border between two atoms of one element moves easily. So a species' gain of Bader electrons overstates what the hole draws from the slab, most of all where its atom is bonded to the surface. A bond here is a distance within about 0.4 Å of the sum of two covalent radii.", "scale": "The calculation gives only differences, so each functional is made to match one measured line of each element, which no shift depends on: Si 2p3/2 at 107.1 eV in SiH4 gas (our estimate from the 107.3 eV that Ozaki et al., 2016 give for Si 2p, which we take for the doublet's centre); F 1s at 694.31 eV in HF gas (as given by Beach, 1985); N 1s at 405.52 eV in NH3 gas (as given by Jana and Herbert, 2023).", "known_errors": "Our lab check was on OH, water and small molecules on oxides, half of them on TiO₂. r²SCAN missed 14 measured shifts between two lines of one element in one sample by 0.30 eV on average, or 11% of their mean size (HSE06 by 0.31 eV and PBEsol by 0.29 eV), and by 1.1 at most, and had the right sign in 14 of the 14 of 0.2 eV or more. It missed 4 distances between lines of unlike elements by 0.34 eV on average, or 0.16% (HSE06 by 0.26 eV and PBEsol by 0.53 eV), and by 0.5 at most. That met our own marks. It had no case like this one, with such a species on this sort of substrate, so these values' errors may be larger. On the molecules by which we chose the PAW files, r²SCAN's shifts differed on average from those of all-electron PySCF, whose whole core relaxes, by 0.18 eV for Si (7%; 6 molecules; 0.11 eV in the final-state part alone), 0.03 eV for F (3%; 8 molecules; 0.01 eV in the final-state part alone) and 0.04 eV for N (1%; 8 molecules; 0.02 eV in the final-state part alone). In tests on a few insulators and semiconductors, a line moved by 0.03 eV on average and 0.16 at most with the holes twice as far apart, at the same coverage (21 holes, in PBEsol); by 0.03 eV on average and 0.10 at most with a thicker slab (9 holes, in PBEsol); by 0.01 eV on average and 0.08 at most with a finer k-mesh (15 holes, in PBEsol); by 0.03 eV on average and 0.13 at most with a cutoff of 600 eV and exact projectors (9 holes, in r²SCAN). Between our thin slabs of one compound, the distance of the substrate's own lines from each other varies by up to about 0.4 eV (0.7 in SrTiO₃). No shift of a surface species from a free molecule was checked against measurements, and such a one also has the error of the face's vacuum level. The lines are for this coverage, and include the field of the species in the other cells. In three PBEsol tests outside metals, a quarter of the coverage moved a line by 0.14 to 0.37 eV, or 14 to 27% of the species' change to the vacuum level. A line also depends on its structure: bonds 0.02 Å shorter moved one molecule's Hf 4f by 0.22 eV.", "substrate": {"about": "Its own lines are of a hole on one atom near the clean slab's middle, which is only 4 Å under its outermost atoms, moved by their initial-state shifts to the mean of that element's atoms there.", "binding_energy_eV": {"Si 2p3/2": {"r²SCAN": 104.67, "HSE06": 104.68, "PBEsol": 104.55}, "N 1s": {"r²SCAN": 400.42, "HSE06": 400.44, "PBEsol": 400.55}}, "standard_deviation_of_those_atoms'_levels_in_r²SCAN_eV": {"Si": 0.05, "N": 0.1}, "electronic_permittivity_in_the_slab's_middle_in_r²SCAN": 4.0, "change_of_the_vacuum_level_from_the_clean_face's_in_r²SCAN_eV": 1.16}, "lines": [{"line": "Si 2p3/2", "atom": "Si1", "which_is": "Si in SiF4, bonded to 4 F, and to N of the surface", "atoms_like_it_with_itself": 1, "bond_lengths_ang": {"F": [1.59, 1.62, 1.65, 1.66], "surface N": [1.87]}, "height_over_the_clean_face's_outermost_heavy_atom_ang": 1.6, "binding_energy_eV": {"r²SCAN": 107.74, "HSE06": 107.8, "PBEsol": 107.41}, "shifts": [{"from": "the substrate's own line", "eV": {"r²SCAN": 3.07, "HSE06": 3.12, "PBEsol": 2.86}, "initial-state_part_in_r²SCAN_eV": 1.76, "final-state_part_in_r²SCAN_eV": 1.31}, {"from": "free SiF4's Si bonded to 4 F", "eV": {"r²SCAN": -4.13, "HSE06": -4.18, "PBEsol": -4.18}, "initial-state_part_in_r²SCAN_eV": -2.29, "final-state_part_in_r²SCAN_eV": -1.84}], "in_r²SCAN": {"bader_charge_without_and_with_the_hole_e": [3.25, 3.46], "species'_gain_of_bader_electrons_with_the_hole": 0.32, "correction_for_the_hole's_images_already_included_eV": 2.32}}, {"line": "F 1s", "atom": "F2", "which_is": "F in SiF4, bonded to Si", "atoms_like_it_with_itself": 2, "bond_lengths_ang": {"Si": [1.65]}, "height_over_the_clean_face's_outermost_heavy_atom_ang": 1.5, "binding_energy_eV": {"r²SCAN": 689.53, "HSE06": 689.43, "PBEsol": 689.48}, "shifts": [{"from": "free SiF4's F bonded to Si", "eV": {"r²SCAN": -5.05, "HSE06": -5.12, "PBEsol": -5.05}, "initial-state_part_in_r²SCAN_eV": -3.34, "final-state_part_in_r²SCAN_eV": -1.71}], "in_r²SCAN": {"bader_charge_without_and_with_the_hole_e": [-0.85, -0.02], "species'_gain_of_bader_electrons_with_the_hole": 0.11, "correction_for_the_hole's_images_already_included_eV": 2.3}}, {"line": "F 1s", "atom": "F3", "which_is": "F in SiF4, bonded to Si", "atoms_like_it_with_itself": 2, "bond_lengths_ang": {"Si": [1.59]}, "height_over_the_clean_face's_outermost_heavy_atom_ang": 2.9, "binding_energy_eV": {"r²SCAN": 690.47, "HSE06": 690.4, "PBEsol": 690.41}, "shifts": [{"from": "free SiF4's F bonded to Si", "eV": {"r²SCAN": -4.1, "HSE06": -4.15, "PBEsol": -4.12}, "initial-state_part_in_r²SCAN_eV": -2.86, "final-state_part_in_r²SCAN_eV": -1.24}], "in_r²SCAN": {"bader_charge_without_and_with_the_hole_e": [-0.84, 0.01], "species'_gain_of_bader_electrons_with_the_hole": 0.11, "range_of_the_like_atoms'_initial-state_shifts_from_this_one_eV": [0.0, 0.06], "correction_for_the_hole's_images_already_included_eV": 2.48}}, {"line": "N 1s", "atom": "N4", "which_is": "surface N bonded to 2 H and Si, and to Si of the species", "atoms_like_it_with_itself": 1, "bond_lengths_ang": {"H": [1.02, 1.02], "Si": [1.83], "species Si": [1.87]}, "height_over_the_clean_face's_outermost_heavy_atom_ang": 0.0, "binding_energy_eV": {"r²SCAN": 403.9, "HSE06": 403.96, "PBEsol": 403.81}, "shifts": [{"from": "the substrate's own line", "eV": {"r²SCAN": 3.48, "HSE06": 3.52, "PBEsol": 3.26}, "initial-state_part_in_r²SCAN_eV": 2.55, "final-state_part_in_r²SCAN_eV": 0.93}], "in_r²SCAN": {"bader_charge_without_and_with_the_hole_e": [-1.71, -1.52], "correction_for_the_hole's_images_already_included_eV": 2.09}}], "agreement_of_the_functionals": {"shifts_whose_sign_they_agree_on": 5, "shifts_whose_sign_they_disagree_on": 0, "their_mean_span": "0.14 eV, or 3% of the shifts' mean size"}, "clean_face's_top_atoms'_binding_energies_in_r²SCAN_eV": ["N bonded to 2 H and Si, 0.0 Å deep: 402.16", "Si bonded to 4 N, 1.4 Å deep: 104.83", "N bonded to H and 2 Si, 1.5 Å deep: 400.95", "N bonded to 3 Si, 1.2 Å deep: 400.59", "Si bonded to 4 N, 2.9 Å deep: 104.71", "N bonded to 3 Si, 2.9 Å deep: 400.64"], "structure": {"about": "In Å, with z along the outward normal. The atoms with lines are numbered, and the rest of the species and the slab's nearest atoms follow.", "cell_ang": [[13.158, 0.0, 0.0], [-6.579, 11.395, 0.0], [0.0, 0.0, 22.0]], "atoms": ["Si1 0.00 0.00 0.00", "F2 0.80 -1.44 -0.15", "F3 0.87 0.54 1.21", "N4 0.79 0.43 -1.64", "F -0.86 1.41 -0.20", "F -1.36 -0.78 0.40", "H 0.67 1.43 -1.79", "H 1.80 0.29 -1.62", "Si 0.19 -0.46 -3.13", "H -1.48 -2.55 -0.79", "H 2.38 -2.50 -1.38", "H -1.13 2.40 -2.27", "H -3.02 0.41 -0.78", "H 0.52 -2.61 -2.41", "H 2.47 2.49 -2.48", "N 2.76 1.76 -3.13", "N -1.48 -0.67 -2.88", "N 0.92 -1.99 -3.12", "H -2.12 3.71 -1.28", "N 0.74 0.35 -4.53", "N -1.51 2.05 -3.14", "N -1.56 -3.09 -1.64", "N -3.53 0.62 -1.63", "N 3.07 -3.20 -1.62", "Si 1.76 1.76 -4.52", "Si -2.54 0.70 -3.03", "N -1.60 4.52 -1.61", "H 3.52 -3.56 -0.80", "H -4.20 1.35 -1.49"]}, "run_times": ["the ground state of a slab in VASP, in PBEsol and then r²SCAN and then HSE06, with its answer to a field (164 atoms): 1,345 s on 16 vCPUs (Intel Xeon).", "a core hole of a slab in VASP, in PBEsol and then r²SCAN and then HSE06, 4 runs (164 atoms): 872 to 1,542 s each on 16 vCPUs (AMD EPYC, Intel Xeon)."]}